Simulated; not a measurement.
{"formula": "BiCuSF2", "space_group": "Cmcm", "property": "Seebeck coefficient against doping and temperature", "of": {"carriers": "electrons"}, "method": {"name": "Boltzmann equation at a constant relaxation time, on r²SCAN's bands with spin–orbit coupling", "program": "The DFT code and BoltzTraP2 26.3.1", "known_error": "In our only tests with gaps over 1 eV in r²SCAN, on three oxides and TiCoSb, whose gaps reach 2.2 eV, it fell short of all 14 measured coefficients, typically by a third."}, "notes": ["BoltzTraP2 interpolated the bands from 155 k-points that symmetry leaves distinct, and misses further points near the edges by about 1 meV.", "Each mass is that of one parabolic band with as many electrons and the same conductivity or Seebeck coefficient.", "The values without an axis are for grains of all orientations side by side.", "While one sign of carrier conducts, the coefficient depends on how the relaxation time changes with energy, and not on its length. The second set of values has scattering in proportion to the density of states, which in doped crystals missed measurements by more, nearly always falling short, and sometimes had the wrong sign.", "Doping only moves the Fermi level in the static crystal's bands, which is crude at 10²¹ per cm³. Phonon drag and polarons are left out, and whether the crystal can be so doped or so heated isn't calculated.", "The remaining notes are on the crystal's structure and ground state.", "r²SCAN puts Cu's and Ag's filled d levels too high, so such a compound's gap is typically 1 to 2 eV too narrow, and can close.", "With spin–orbit coupling a gap in r²SCAN is usually too narrow, so it needn't be nearer the real one than the gap without."], "caution": "Some of these results are doubtful; see the notes after them.", "values": {"net_doping_per_cm3": [1e+18, 1e+19, 1e+20, 1e+21], "seebeck_coefficient_microvolt_per_K": {"300 K": [-433, -241, -87, -34], "600 K": [-531, -335, -158, -71], "900 K": [-600, -403, -220, -103]}, "seebeck_coefficient_with_scattering_by_density_of_states_microvolt_per_K": {"300 K": [-380, -191, -50, 10], "600 K": [-469, -273, -97, 12], "900 K": [-522, -325, -138, 0]}, "seebeck_coefficient_by_axis_microvolt_per_K": {"a": {"300 K": [-436, -244, -90, -41], "600 K": [-537, -342, -166, -81], "900 K": [-612, -415, -232, -114]}, "b": {"300 K": [-432, -239, -85, -30], "600 K": [-527, -331, -154, -64], "900 K": [-594, -397, -213, -96]}, "c": {"300 K": [-430, -238, -82, -16], "600 K": [-522, -326, -147, -44], "900 K": [-583, -386, -200, -79]}}, "conductivity_over_relaxation_time_1e18_per_ohm_m_s": {"300 K": [0.051, 0.51, 4.7, 32], "600 K": [0.047, 0.47, 4.4, 30], "900 K": [0.042, 0.41, 3.9, 27]}, "conductivity_over_relaxation_time_by_axis_1e18_per_ohm_m_s": {"a": {"300 K": [0.058, 0.58, 5.5, 45], "600 K": [0.055, 0.55, 5.3, 43], "900 K": [0.051, 0.51, 4.9, 39]}, "b": {"300 K": [0.078, 0.77, 7.0, 42], "600 K": [0.07, 0.7, 6.5, 40], "900 K": [0.061, 0.6, 5.6, 36]}, "c": {"300 K": [0.017, 0.17, 1.5, 7.6], "600 K": [0.015, 0.15, 1.4, 7.0], "900 K": [0.013, 0.13, 1.2, 6.4]}}, "undoped_seebeck_coefficient_microvolt_per_K": {"900 K": -602}, "undoped_seebeck_coefficient_with_scattering_by_density_of_states_microvolt_per_K": {"900 K": -867}, "undoped_seebeck_coefficient_by_axis_microvolt_per_K": {"a": {"900 K": -622}, "b": {"900 K": -905}, "c": {"900 K": 160}}, "undoped_conductivity_over_relaxation_time_1e18_per_ohm_m_s": {"900 K": 0.00047}, "undoped_conductivity_over_relaxation_time_by_axis_1e18_per_ohm_m_s": {"a": {"900 K": 0.00057}, "b": {"900 K": 0.00058}, "c": {"900 K": 0.00025}}, "undoped_carriers_of_each_sign_per_cm3": {"900 K": 9200000000000000.0}, "fermi_level_above_the_conduction_band_bottom_eV": {"300 K": [-0.06, 0.0, 0.11, 0.39], "600 K": [-0.19, -0.07, 0.09, 0.37], "900 K": [-0.34, -0.16, 0.04, 0.33]}, "conductivity_mass_in_electron_masses": {"300 K": [0.55, 0.56, 0.6, 0.89], "600 K": [0.6, 0.61, 0.64, 0.94], "900 K": [0.68, 0.68, 0.72, 1.0]}, "seebeck_mass_in_electron_masses": {"300 K": [0.63, 0.63, 0.66, 1.1], "600 K": [0.67, 0.67, 0.71, 1.2], "900 K": [0.76, 0.77, 0.82, 1.2]}, "highest_power_factor_over_relaxation_time_1e10_W_per_m_K2_s": {"300 K": 3.8, "600 K": 15, "900 K": 29}, "doping_at_that_power_factor_per_cm3": {"300 K": 4e+19, "600 K": 1e+21, "900 K": 1e+21}, "seebeck_coefficient_at_that_power_factor_microvolt_per_K": {"300 K": -134, "600 K": -71, "900 K": -103}, "with_a_coefficient_of_at_least_100_microvolt_per_K": {"highest_power_factor_over_relaxation_time_1e10_W_per_m_K2_s": {"600 K": 12}, "doping_at_that_power_factor_per_cm3": {"600 K": 3e+20}, "seebeck_coefficient_at_that_power_factor_microvolt_per_K": {"600 K": -101}}, "gap_of_these_bands_eV": 1.59}, "structure": {"cell": {"a": 3.864, "b": 12.629, "c": 7.251}, "sites": [["Bi", "4c", 0, 0.2607, 0.25], ["Cu", "4a", 0, 0, 0], ["S", "4c", 0, 0.913, 0.25], ["F", "8f", 0, 0.3142, 0.5604]], "relaxed_in": "r²SCAN", "starting_structure": "a calculated one from the Open Quantum Materials Database"}, "ground_state": {"method": "r²SCAN", "program": "dft", "energy_above_hull_meV_per_atom": 72, "magnetic_order": "none"}, "notes_on_the_results": {"notes": ["The bands have a gap of 1.59 eV, against a gap of 1.91 eV without spin–orbit coupling.", "Within 0.3 eV of their bottom, the conduction bands have minima at the zone-boundary point k = (0, 1, 0) (one valley) and at the zone-boundary point k = (0, 1, 0) (one valley, 0.26 eV higher). Here k is in the reciprocal axes of the conventional cell. Valleys with a barrier of under 15 meV between them count as one.", "The undoped values hang on the gap, and the coefficient above all on the assumption that electrons and holes have the same relaxation time. At 900 K they hold only for a perfect crystal, since a real one's defects can outnumber so few carriers. At 900 K the coefficient can be tens of μV/K off, since the sums count no state over 18 kT from the Fermi level. At 300 and 600 K the gap is too wide for the sums to give them.", "The highest power factor is sought among the dopings of 10¹⁷ to 10²¹ per cm³ that give the coefficient the carriers' own sign, and leave the Fermi level within 0.5 eV of the gap. At 600 and 900 K it is still rising at one of those limits. At 600 K its coefficient is under 100 μV/K in size, so the carriers' own conduction of heat would leave a poor thermoelectric."]}, "run_times": {"this_property": ["r²SCAN+SOC single point with band energies, 3 runs (10 atoms, 48 k-points): from 7 s (bands at 44 k-points) to 18 s (bands at 95 k-points) on 16 vCPUs (AMD EPYC), summing to 33 s.", "BoltzTraP2, band interpolation and Boltzmann transport (10 atoms, 12 bands, 155 irreducible k-points): 7 s on 4 vCPUs (AMD EPYC).", "BoltzTraP2, band interpolation and search for valleys (10 atoms, 12 bands, 155 irreducible k-points): 4 s on 4 vCPUs (AMD EPYC).", "Together these used 9.5 vCPU-minutes."]}}